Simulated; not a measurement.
{"material": "P6/mmm YSi₂(11-20) on R-3m PtCoO₂(01-12)", "family": "joints between two conductors", "design": {"substrate": "PtCoO2", "film": "YSi2 P6/mmm", "fit": 1}, "method": "One abrupt interface between two stoichiometric slabs in vacuum, at 0 K, with the film strained to the substrate. Each crystal was relaxed beforehand in r²SCAN+rVV10 in VASP. The learned potential PET-MAD ranked its faces and endings, and with D3 chose the arrangement, and but for a ferromagnet set the film's thinning and inner displacements and each slab's far face, which DFT holds as they are. r²SCAN+rVV10 in our DFT code (PAW, 480 eV, dipole correction) relaxed up to 6 Å on each side of the interface, and the same atoms of each slab alone, for up to three pairs of endings. The values are those of the pair with the highest work of separation less what its two cuts cost in the potential.", "check_against_measurements": {"summary": "The works were compared with published values for 30 pairs. The 6 pairs of solid elements, whose values rest on estimated surface energies, were 0.27 J/m² off (root mean square), but the 24 of a metal on a carbide, nitride or boride, mostly measured as liquid drops and then raised by 28% (the median by which the solid metals' calculated surface energies exceed their liquids' measured surface tensions), were 1.3 J/m² too high on average, and their differences hardly beat predicting none (1.15 against 1.26 J/m²). The work functions of 41 faces, nearly all of elements, were 0.31 eV off, and 0.11 eV too low on average. Works between other compounds, and the distance, are unchecked. About a fifth of the library was added after this comparison: most of its magnets, ordered alloys and semimetals, every crystal of over 24 atoms, and those with Pr, Nd or a noble gas.", "properties": {"work of separation": {"bar": "missed, with an error in a change of 1.18 J/m², against a bar of 0.45 and 1.44 for predicting no change", "least_change_taken_as_resolved": "1.45 J/m²"}, "contact potential": {"bar": "missed, with an error in a change of 0.41 eV, against a bar of 0.30 and 0.82 for predicting no change", "least_change_taken_as_resolved": "0.45 eV"}}}, "warnings": ["Nothing tests whether the two crystals would react, or whether this interface could be grown. Other faces, endings or oxygen contents can give very different values."], "caution": "Some of these results are doubtful; see the notes after them.", "substrate": {"formula": "PtCoO2", "space_group": "R-3m", "lattice_lengths_A": [2.815, 2.815, 17.819], "face": "(01-12)", "cells_in_the_ending": 1, "outer_planes_before_relaxing": "O, PtCo at 0.5 Å, O at 1.1 Å, O at 2.4 Å", "bare_work_function_eV": 5.03}, "film": {"formula": "YSi2", "space_group": "P6/mmm", "lattice_lengths_A": [4.067, 4.067, 3.975], "face": "(11-20)", "cells_in_the_ending": 1, "outer_planes_before_relaxing": "YSi₂, YSi₂ at 2.0 Å", "bare_work_function_eV": 3.74}, "fit": "4 cells of YSi₂(11-20) on 6 of PtCoO₂(01-12), with [1-100] along [20-2-1], in 104.0 Å² and 192 atoms; the film is strained by −2.8% and −4.5% in the plane and +4.1% along its normal", "values": {"work_of_separation_J_per_m2": 2.29, "shortest_distance_across_A": 1.75, "contact_potential_eV": -1.28}, "standard_errors": {}, "definitions": {"work_of_separation_J_per_m2": "The energy to part the interface into two relaxed slabs, with the film still strained.", "shortest_distance_across_A": "The shortest distance between an atom of the substrate and one of the film.", "contact_potential_eV": "The film's work function less the substrate's, on the bare faces that join."}, "search": ["the learned potential PET-MAD, with D3's dispersion, relaxed 32 placings, and has a work of separation of 2.44 J/m² for this one", "PtCoO₂ ends, before relaxing and in one cell of its face, in O, PtCo at 0.5 Å, O at 1.1 Å, O at 2.4 Å", "YSi₂ ends, before relaxing and in one cell of its face, in YSi₂, YSi₂ at 2.0 Å"], "other_endings": [], "bonding": "shortest distance across 1.75 Å (Si–O, the film's atom first); contacts within 1.17 times their covalent radii and 0.7 Å of both atoms' shortest: Si–O 1.9 per nm² at 1.75 Å, Y–O 4.8 per nm² at 2.15–2.84 Å, Si–Pt 5.8 per nm² at 2.34–2.74 Å, Si–Co 3.8 per nm² at 2.41–2.52 Å, Y–Co 2.9 per nm² at 2.75–3.29 Å, Y–Pt 1.9 per nm² at 2.79–2.91 Å", "structure": {"cell_A": [[2.815, 6.158, 0.0], [-14.077, 6.158, 0.0], [0.0, 0.0, 35.84]], "symbols": "O Co Pt O O Co Pt O O Co Pt O O Co Pt O O Co Pt O O Co Pt O O Co Pt O O Co Pt O O Co Pt O O Co Pt O O Co Pt O O Co Pt O O Co Pt O O Co Pt O O Co Pt O O Co Pt O O Co Pt O O Co Pt O O Co Pt O O Co Pt O O Co Pt O O Co Pt O O Co Pt O O Co Pt O O Co Pt O O Co Pt O O Co Pt O O Co Pt O O Co Pt O O Co Pt O Y Si Si Y Si Si Y Si Si Y Si Si Y Si Si Y Si Si Y Si Si Y Si Si Y Si Si Y Si Si Y Si Si Y Si Si Y Si Si Y Si Si Y Si Si Y Si Si Y Si Si Y Si Si Y Si Si Y Si Si Y Si Si Y Si Si Y Si Si Y Si Si", "substrate_atoms": 120, "positions_from_the_learned_potential_A": [[-9.85, 8.57, 6.53], [-11.26, 9.65, 7.04], [-9.85, 6.69, 7.08], [-9.85, 10.88, 7.49], [-11.26, 9.25, 8.84], [-9.85, 10.4, 9.34], [-11.26, 7.31, 9.39], [-11.26, 11.53, 9.88], [-9.85, 9.89, 11.17], [-11.26, 11.03, 11.69], [-9.85, 7.95, 11.69], [-12.67, 6.02, 12.23], [-11.24, 10.54, 13.52], [-9.84, 11.68, 14.06], [-11.23, 8.59, 14.03], [-11.24, 6.67, 14.59], [-9.83, 11.19, 15.92], [-11.22, 6.16, 16.51], [-9.82, 9.24, 16.48], [-9.78, 7.29, 17.08], [-7.04, 8.57, 6.53], [-8.44, 9.65, 7.04], [-7.04, 6.69, 7.08], [-9.85, 4.72, 7.49], [-8.45, 9.25, 8.84], [-7.04, 10.4, 9.34], [-8.45, 7.31, 9.39], [-11.26, 5.38, 9.88], [-7.04, 9.89, 11.17], [-8.45, 11.03, 11.69], [-7.04, 7.95, 11.69], [-9.85, 6.02, 12.22], [-8.44, 10.53, 13.52], [-9.86, 5.52, 14.05], [-8.44, 8.59, 14.04], [-8.45, 6.67, 14.56], [-9.88, 4.98, 15.87], [-8.45, 6.04, 16.45], [-7.04, 9.18, 16.42], [-7.02, 7.2, 16.99], [-4.22, 8.57, 6.53], [-5.63, 9.65, 7.04], [-4.22, 6.69, 7.08], [-7.04, 4.72, 7.49], [-5.63, 9.25, 8.84], [-7.04, 4.24, 9.34], [-5.63, 7.31, 9.39], [-8.45, 5.38, 9.88], [-7.04, 3.73, 11.17], [-8.45, 4.87, 11.69], [-4.22, 7.95, 11.69], [-7.04, 6.02, 12.21], [-8.45, 4.36, 13.51], [-7.04, 5.51, 14.03], [-5.63, 8.58, 14.02], [-5.63, 6.66, 14.57], [-7.06, 4.95, 15.81], [-5.65, 6.04, 16.45], [-4.26, 9.15, 16.4], [-4.27, 7.21, 17.03], [-4.22, 2.41, 6.53], [-5.63, 3.49, 7.04], [-1.41, 6.69, 7.08], [-4.22, 4.72, 7.49], [-5.63, 3.09, 8.84], [-4.22, 4.24, 9.34], [-2.82, 7.31, 9.39], [-5.63, 5.38, 9.88], [-4.22, 3.73, 11.17], [-5.63, 4.87, 11.69], [-1.41, 7.95, 11.69], [-4.22, 6.02, 12.22], [-5.63, 4.37, 13.51], [-4.22, 5.52, 14.04], [-2.82, 8.59, 14.01], [-2.82, 6.67, 14.55], [-4.19, 5.01, 15.87], [-2.81, 6.15, 16.46], [-4.2, 3.09, 16.36], [-1.39, 7.31, 16.91], [-12.67, 8.57, 6.53], [0.0, 3.49, 7.04], [-12.67, 6.69, 7.08], [1.41, 4.72, 7.49], [0.0, 3.09, 8.84], [1.41, 4.24, 9.34], [-0.0, 1.15, 9.39], [0.0, 5.38, 9.88], [1.41, 3.73, 11.17], [-0.0, 4.87, 11.69], [-12.67, 7.95, 11.69], [1.41, 6.02, 12.21], [0.0, 4.38, 13.51], [1.42, 5.53, 14.04], [0.0, 2.43, 13.98], [0.01, 0.52, 14.54], [1.42, 5.04, 15.86], [-11.25, 12.3, 16.46], [1.39, 3.11, 16.29], [-12.65, 7.33, 16.91], [-1.41, 2.41, 6.53], [-2.81, 3.49, 7.04], [1.41, 6.69, 7.08], [-1.41, 4.72, 7.49], [-2.81, 3.09, 8.84], [-1.41, 4.24, 9.34], [-0.0, 7.31, 9.39], [-2.81, 5.38, 9.88], [-1.41, 3.73, 11.17], [-2.82, 4.87, 11.69], [-1.41, 1.79, 11.69], [-1.41, 6.02, 12.22], [-2.81, 4.38, 13.51], [-1.4, 5.53, 14.05], [-2.82, 2.44, 14.0], [0.01, 6.68, 14.55], [-1.39, 5.03, 15.9], [0.02, 6.15, 16.44], [-1.4, 3.09, 16.34], [-1.39, 1.16, 16.96], [-13.02, 5.72, 29.06], [1.21, 4.47, 29.31], [0.21, 2.35, 29.31], [-11.61, 8.8, 27.17], [-0.21, 1.39, 27.18], [1.62, 5.42, 27.18], [-13.02, 5.72, 25.08], [1.19, 4.45, 25.1], [0.23, 2.37, 25.1], [-11.61, 8.79, 23.03], [-0.23, 1.38, 23.04], [1.61, 5.43, 23.02], [-10.23, 11.85, 21.15], [1.25, 4.41, 20.88], [0.21, 2.3, 20.91], [-11.91, 8.27, 18.76], [-0.81, 1.37, 18.62], [2.14, 5.12, 18.66], [-2.46, 1.1, 29.06], [-2.31, 6.01, 29.31], [-3.31, 3.89, 29.31], [-1.05, 4.18, 27.17], [-3.73, 2.93, 27.18], [-1.9, 6.96, 27.18], [-2.46, 1.1, 25.08], [-2.33, 5.99, 25.1], [-3.29, 3.91, 25.1], [-1.04, 4.18, 23.01], [-3.71, 2.94, 23.01], [-1.87, 7.0, 23.05], [-2.45, 1.12, 20.99], [-2.23, 6.08, 20.95], [-3.23, 3.98, 20.93], [-0.89, 4.2, 18.93], [-3.72, 3.16, 18.76], [-1.51, 6.95, 18.62], [-5.98, 2.64, 29.06], [-5.83, 7.55, 29.31], [-6.83, 5.43, 29.31], [-4.57, 5.72, 27.17], [-7.25, 4.47, 27.18], [-5.42, 8.5, 27.18], [-5.98, 2.64, 25.08], [-5.84, 7.53, 25.1], [-6.81, 5.45, 25.1], [-4.57, 5.74, 23.01], [-7.22, 4.52, 22.91], [-5.36, 8.55, 23.03], [-5.9, 2.69, 21.03], [-5.89, 7.54, 20.94], [-6.85, 5.38, 20.54], [-4.34, 6.19, 18.99], [-5.98, 4.04, 18.2], [-8.65, 4.25, 18.18], [-9.5, 4.18, 29.06], [-9.35, 9.09, 29.31], [-10.35, 6.97, 29.31], [-8.09, 7.26, 27.17], [-10.77, 6.01, 27.18], [-8.94, 10.04, 27.18], [-9.5, 4.18, 25.08], [-9.36, 9.07, 25.1], [-10.33, 6.99, 25.1], [-8.09, 7.26, 22.99], [-10.77, 5.98, 23.02], [-8.93, 10.03, 22.99], [-6.68, 10.28, 21.06], [-9.5, 9.02, 20.83], [-10.41, 6.85, 20.81], [-8.19, 7.42, 18.79], [-10.82, 5.47, 18.81], [-9.75, 10.15, 18.71]], "relaxed_positions_A": [[-9.85, 8.57, 6.53], [-11.26, 9.65, 7.04], [-9.85, 6.69, 7.08], [-9.85, 10.88, 7.49], [-11.26, 9.25, 8.84], [-9.85, 10.4, 9.34], [-11.26, 7.31, 9.39], [-11.26, 11.53, 9.88], [-9.85, 9.89, 11.17], [-11.26, 11.03, 11.69], [-9.85, 7.95, 11.69], [-12.67, 6.02, 12.23], [-11.25, 10.53, 13.52], [-9.84, 11.69, 14.07], [-11.23, 8.59, 14.02], [-11.25, 6.67, 14.58], [-9.83, 11.19, 15.92], [-11.23, 6.16, 16.53], [-9.81, 9.24, 16.45], [-9.78, 7.3, 17.07], [-7.04, 8.57, 6.53], [-8.44, 9.65, 7.04], [-7.04, 6.69, 7.08], [-9.85, 4.72, 7.49], [-8.45, 9.25, 8.84], [-7.04, 10.4, 9.34], [-8.45, 7.31, 9.39], [-11.26, 5.38, 9.88], [-7.04, 9.89, 11.17], [-8.45, 11.03, 11.69], [-7.04, 7.95, 11.69], [-9.85, 6.02, 12.22], [-8.44, 10.53, 13.52], [-9.86, 5.52, 14.05], [-8.44, 8.58, 14.03], [-8.44, 6.66, 14.56], [-9.88, 4.98, 15.86], [-8.45, 6.04, 16.45], [-7.02, 9.18, 16.4], [-7.01, 7.2, 16.99], [-4.22, 8.57, 6.53], [-5.63, 9.65, 7.04], [-4.22, 6.69, 7.08], [-7.04, 4.72, 7.49], [-5.63, 9.25, 8.84], [-7.04, 4.24, 9.34], [-5.63, 7.31, 9.39], [-8.45, 5.38, 9.88], [-7.04, 3.73, 11.17], [-8.45, 4.87, 11.69], [-4.22, 7.95, 11.69], [-7.04, 6.02, 12.21], [-8.45, 4.36, 13.51], [-7.04, 5.52, 14.02], [-5.63, 8.57, 14.0], [-5.63, 6.66, 14.56], [-7.06, 4.94, 15.8], [-5.63, 6.01, 16.47], [-4.26, 9.15, 16.38], [-4.27, 7.21, 17.07], [-4.22, 2.41, 6.53], [-5.63, 3.49, 7.04], [-1.41, 6.69, 7.08], [-4.22, 4.72, 7.49], [-5.63, 3.09, 8.84], [-4.22, 4.24, 9.34], [-2.82, 7.31, 9.39], [-5.63, 5.38, 9.88], [-4.22, 3.73, 11.17], [-5.63, 4.87, 11.69], [-1.41, 7.95, 11.69], [-4.22, 6.02, 12.21], [-5.63, 4.36, 13.51], [-4.22, 5.52, 14.04], [-2.82, 8.58, 14.01], [-2.82, 6.67, 14.56], [-4.18, 5.0, 15.85], [-2.81, 6.14, 16.48], [-4.16, 3.08, 16.35], [-1.4, 7.31, 16.94], [-12.67, 8.57, 6.53], [0.0, 3.49, 7.04], [-12.67, 6.69, 7.08], [1.41, 4.72, 7.49], [0.0, 3.09, 8.84], [1.41, 4.24, 9.34], [-0.0, 1.15, 9.39], [0.0, 5.38, 9.88], [1.41, 3.73, 11.17], [0.0, 4.87, 11.69], [-12.67, 7.95, 11.69], [1.41, 6.02, 12.21], [0.0, 4.37, 13.51], [1.42, 5.54, 14.04], [0.0, 2.42, 13.98], [0.01, 0.52, 14.55], [1.41, 5.04, 15.85], [-11.26, 12.29, 16.49], [1.38, 3.1, 16.28], [-12.66, 7.33, 16.93], [-1.41, 2.41, 6.53], [-2.81, 3.49, 7.04], [1.41, 6.69, 7.08], [-1.41, 4.72, 7.49], [-2.81, 3.09, 8.84], [-1.41, 4.24, 9.34], [-0.0, 7.31, 9.39], [-2.81, 5.38, 9.88], [-1.41, 3.73, 11.17], [-2.82, 4.87, 11.69], [-1.41, 1.79, 11.69], [-1.41, 6.02, 12.22], [-2.81, 4.37, 13.51], [-1.4, 5.53, 14.05], [-2.82, 2.43, 13.99], [0.01, 6.68, 14.55], [-1.39, 5.03, 15.88], [0.01, 6.13, 16.47], [-1.39, 3.1, 16.34], [-1.4, 1.17, 16.97], [-13.02, 5.71, 29.13], [1.21, 4.46, 29.38], [0.21, 2.34, 29.38], [-11.61, 8.78, 27.24], [-0.21, 1.38, 27.25], [1.62, 5.41, 27.25], [-13.01, 5.71, 25.14], [1.2, 4.44, 25.17], [0.23, 2.36, 25.17], [-11.62, 8.76, 23.11], [-0.23, 1.37, 23.08], [1.61, 5.41, 23.07], [-10.23, 11.8, 21.23], [1.24, 4.39, 20.92], [0.22, 2.24, 20.88], [-11.88, 8.24, 18.74], [-0.85, 1.32, 18.63], [2.14, 5.1, 18.69], [-2.46, 1.09, 29.13], [-2.31, 6.0, 29.38], [-3.31, 3.88, 29.38], [-1.05, 4.17, 27.24], [-3.73, 2.92, 27.25], [-1.9, 6.95, 27.25], [-2.45, 1.09, 25.14], [-2.32, 5.98, 25.17], [-3.29, 3.9, 25.17], [-1.04, 4.17, 23.11], [-3.7, 2.94, 23.06], [-1.86, 7.0, 23.09], [-2.45, 1.13, 21.08], [-2.23, 6.11, 20.94], [-3.26, 4.02, 20.96], [-0.92, 4.22, 18.98], [-3.71, 3.19, 18.79], [-1.56, 6.99, 18.66], [-5.98, 2.63, 29.13], [-5.83, 7.54, 29.38], [-6.83, 5.41, 29.38], [-4.57, 5.71, 27.24], [-7.24, 4.46, 27.25], [-5.42, 8.49, 27.25], [-5.97, 2.63, 25.14], [-5.84, 7.52, 25.17], [-6.81, 5.44, 25.17], [-4.54, 5.72, 23.15], [-7.21, 4.53, 22.97], [-5.35, 8.55, 23.08], [-5.91, 2.7, 21.12], [-5.97, 7.37, 21.09], [-7.08, 5.05, 19.96], [-4.41, 6.2, 19.05], [-5.9, 4.08, 18.08], [-8.64, 4.35, 18.17], [-9.5, 4.17, 29.13], [-9.35, 9.08, 29.38], [-10.35, 6.95, 29.38], [-8.09, 7.25, 27.24], [-10.76, 6.0, 27.25], [-8.94, 10.03, 27.25], [-9.49, 4.17, 25.14], [-9.36, 9.06, 25.17], [-10.33, 6.97, 25.17], [-8.11, 7.25, 23.15], [-10.75, 5.97, 23.05], [-8.93, 10.01, 23.06], [-6.71, 10.2, 21.13], [-9.51, 8.99, 20.89], [-10.38, 6.78, 20.81], [-8.18, 7.48, 18.78], [-10.8, 5.44, 18.79], [-9.75, 10.12, 18.74]], "largest_force_eV_per_A": 0.041}, "notes_on_the_results": {"warnings": ["The interface has rearranged, moving an atom of Si in YSi₂ by 2.2 Å. The work includes that, and another search could end elsewhere."]}, "run_times": ["structure search with the learned potential PET-MAD and D3 (192 atoms): 372 s on 16 vCPUs (AMD EPYC).", "r²SCAN+rVV10 relaxation of a slab in our DFT code, 3 runs (72 to 192 atoms): 117 to 739 s each on 16 vCPUs (AMD EPYC).", "r²SCAN+rVV10 single point of a slab in our DFT code, 3 runs (72 to 192 atoms): 30 to 419 s each on 16 vCPUs (AMD EPYC, Intel Xeon)."]}